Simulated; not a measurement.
{"formula": "La2Ir2Si2B", "space_group": "C2/m", "property": "orbital make-up of the electronic states", "method": {"name": "r²SCAN, with Löwdin's projections of the states", "program": "our DFT code", "known_error": "In our tests on 61 crystals, our DFT code and VASP agreed within 0.05 eV on a centre and 1 point on a share nine times in ten, but another choice of orbitals often changes a share by 10 to 60% of itself, and typically moves a centre by 0.1 eV, or by 0.3 for an early metal's d and 0.7 for a metal's p."}, "notes": ["Our DFT code projects the states on free atoms' orbitals, made orthogonal by Löwdin's method, and our own script averages over energy, so counts and shares are approximate.", "A shell's centre is the mean energy of the middle 80% of its filled states, over all its element's atoms, and its marks are the means around their 10% and 90% points. Its count includes its share of the bonds, so a formally empty shell has one too.", "Energies are from the Fermi level, and states are counted down to −12 eV, or −17 for La 5d, Si 3p and B 2p. A shell may have gaps between its marks, so its centre is a mean and needn't be a level. Weight in a distant band can pull a mark far out, and the centre too.", "Densities of states are of both spins, and are converged to about 5%, except beside narrow peaks and in dips. Those at the Fermi level are averaged over about 0.1 eV, so beside a steep edge they take in its tail.", "The rest of the states lies in shells that aren't named, such as most elements' outer s, or in no orbital, as between the atoms. Most metals' empty p shells aren't projected on, so their neighbours' counts and shares take in part of that weight.", "The d shell of La is wide enough to take in part of the neighbours' states, so its weight in the filled states and at the Fermi level can be too high.", "The f shell of La is empty in the free atom, so its count is mixed in from other states, and its weight in the filled states and at the Fermi level depends much on the projection.", "These states are calculated without spin–orbit coupling, which would split Ir 5d."], "values": {"filled_shells": {"La 5d": {"electrons_per_atom": 2.2, "centre_eV": -2.71, "lower_mark_eV": -7.6, "upper_mark_eV": -0.4}, "La 4f": {"electrons_per_atom": 0.2, "centre_eV": -2.08, "lower_mark_eV": -5.9, "upper_mark_eV": -0.2}, "Ir 5d": {"electrons_per_atom": 7.9, "centre_eV": -3.86, "lower_mark_eV": -6.2, "upper_mark_eV": -1.7}, "Si 3p": {"electrons_per_atom": 2.8, "centre_eV": -3.37, "lower_mark_eV": -5.9, "upper_mark_eV": -0.9}, "B 2p": {"electrons_per_atom": 2.3, "centre_eV": -3.69, "lower_mark_eV": -5.7, "upper_mark_eV": -1.1}}, "states_at_the_fermi_level_per_eV_per_atom": 0.35, "mean_states_per_eV_per_atom_in_ranges_from_the_fermi_level": {"−1.5 to 0 eV": 0.45, "−0.3 to 0 eV": 0.36, "0 to 0.3 eV": 0.41, "0 to 1.5 eV": 0.49}, "shares_at_the_fermi_level_percent": {"La 5d": 37, "Ir 5d": 25, "Si 3p": 18, "La 4f": 7, "B 2p": 5, "the rest": 8}, "states_at_the_fermi_level_per_eV_per_atom_of_its_element": {"La 5d": 0.46, "La 4f": 0.082, "Ir 5d": 0.31, "Si 3p": 0.22, "B 2p": 0.13}}, "structure": {"cell": {"a": 11.396, "b": 4.182, "c": 7.284, "beta": 127.86}, "sites": [["La", "4i", 0.4352, 0, 0.6856], ["Ir", "4i", 0.1986, 0, 0.0816], ["Si", "4i", 0.1819, 0, 0.7347], ["B", "2a", 0, 0, 0]], "relaxed_in": "r²SCAN", "starting_structure": "a calculated one from the Alexandria database"}, "ground_state": {"method": "r²SCAN", "program": "our DFT code", "energy_above_hull_meV_per_atom": 18, "magnetic_order": "none"}, "notes_on_the_results": {"notes": ["Within 1.5 eV of the Fermi level the density of states, per eV and atom and averaged over about 0.1 eV, is highest (0.80) at +1.40 eV. Within 1.5 eV of the Fermi level it is lowest (0.30) at +1.00 eV."]}, "run_times": {"this_property": ["Our DFT code, r²SCAN single point with density of states (7 atoms, 10×10×10 k-mesh, 18×18×18 k-mesh for the density of states): 72 s on 16 vCPUs (AMD EPYC)."]}}